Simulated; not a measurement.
{"formula": "La2ScCrS6", "space_group": "P2_1/c", "property": "surface energy and band edges", "of": {"face": "(0 0 1)", "terminations": ["half a plane of S, with ScCr at 0.48 Å beneath it as cut", "half a plane of S, with La2S2 at 1.88 Å beneath it as cut"]}, "method": {"name": "r²SCAN on a slab", "program": "dft"}, "notes": ["The cut leaves half of one plane on each side, and a face that ends in a whole plane can have very different values.", "The slab's two sides differ, so its energy and stress are their means, and any pair of numbers is in the order of the terminations.", "The slab is bare and stoichiometric. A learned potential (PET-OMat) chose its cut.", "The remaining notes are on the crystal's structure and ground state.", "r²SCAN can choose the wrong magnetic order, or give one to a crystal that really has none."], "caution": "Some of these results are doubtful; see the notes after them.", "structure": {"cell": {"a": 6.489, "b": 7.056, "c": 11.411, "beta": 124.03}, "sites": [["La", "4e", 0.2829, 0.0917, 0.7513], ["Sc", "2a", 0, 0, 0], ["Cr", "2d", 0.5, 0, 0.5], ["S", "4e", 0.1537, 0.021, 0.2576], ["S", "4e", 0.2425, 0.6856, 0.0504], ["S", "4e", 0.3735, 0.199, 0.0516]], "relaxed_in": "r²SCAN", "starting_structure": "a calculated one from the Alexandria database", "slab": {"atoms": 120, "thickness_A": 28.4, "surface_cell": {"a": 7.06, "b": 12.98, "gamma": 90.0}}}, "values": {"mean_surface_energy_J_per_m2": null, "ionisation_energy_eV": null, "electron_affinity_eV": null}, "ground_state": {"method": "r²SCAN", "program": "dft", "energy_above_hull_meV_per_atom": 13, "magnetic_order": "antiferromagnetic"}, "notes_on_the_results": {"notes": ["As cut, the slab has an electric field inside, from a polar cut or from charge that passes between its sides, and it wasn't relaxed. Another termination of this face needn't have one. Such a field tilts a slab's levels, and makes its energy depend on its thickness. So its figures are unreliable, and none is given as a value.", "The cut breaks 10.9 La–S (2.91 to 3.28 Å), 4.4 Cr–S (2.40 to 2.46 Å) and 4.4 Sc–S (2.53 to 2.59 Å) bonds per nm², for the two new faces together.", "The remaining notes are on the crystal's structure and ground state.", "Without a U, the gap in r²SCAN of a compound with moments on an open d shell can be several times too narrow."], "on_the_method": {"known_error": "None applies, since it gives no value."}}, "run_times": {"this_property": ["The learned potential PET-OMat, first guess at the structure, which DFT may not use (20 atoms): 8 s on 4 vCPUs (Intel Xeon).", "The learned potential PET-OMat, screening and relaxations of candidate slabs, 5 runs: from 50 s (at most 96 atoms, 1 face) to 5.5 min (at most 96 atoms, 14 faces) on 16 vCPUs (Intel Xeon), summing to 11 min.", "r²SCAN relaxation in a fixed cell, 6 runs (spin-polarised, cell with vacuum): from 62 s (40 atoms, 9 k-points, 5 steps) to 1.8 min (60 atoms, 9 k-points, 4 steps) on 16 vCPUs, summing to 8.1 min.", "r²SCAN single point, 18 runs (spin-polarised): from 10 s (20 atoms, 36 k-points) to 20 min (60 atoms, 72 k-points, cell with vacuum) on 16 vCPUs, summing to 40 min.", "r²SCAN single point (120 atoms, 40 k-points, spin-polarised, cell with vacuum): 8.9 min on 32 vCPUs (AMD EPYC).", "r²SCAN single point with band energies, 4 runs (spin-polarised): from 8 s (20 atoms, 24 k-points, bands at 1 k-point) to 2.8 min (60 atoms, 9 k-points, bands at 17 k-points, cell with vacuum) on 16 vCPUs (AMD EPYC), summing to 8.1 min.", "HSE06 single point with band energies (20 atoms, 24 k-points, bands at 1 k-point, spin-polarised): 37 s on 16 vCPUs (AMD EPYC).", "HSE06 single point, 3 runs (40 atoms, 4 k-points, spin-polarised, cell with vacuum): 1.7 to 1.9 min each on 16 vCPUs (AMD EPYC), summing to 5.3 min.", "Together these used 24 vCPU-hours.", "These runs were for 5 cuts of its faces together."]}}